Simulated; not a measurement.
{"formula": "MnNi3Ga2", "space_group": "P4/mmm", "property": "magnetic ground state among collinear orders", "method": {"name": "r²SCAN", "program": "dft", "known_error": "On metals of V to Ni other than oxides and halides in our tests, it told rightly whether a magnet has a net moment or is an antiferromagnet in 82 of 96, made strong magnets' net moments 14% too large on average, and gave moments to 13 of 22 that have no magnetic order. Its competing phases and elements may have used any of our builds. Put on one zero, their energies agreed within 0.13 meV per atom in nine of ten, but about one magnetic run in fifty ended in another state."}, "notes": ["The moments are spins alone, and a site's is that within a sphere whose radius is about 0.4 of its atom's shortest bond.", "A label such as Ni2 counts that element's sites, in the structure's order.", "Plain r²SCAN's moments in the antiferromagnetic metals that we tested were about right where the measured ones are large, but 1 to 2 μB too high where those are about 2 μB or less. Plain r²SCAN also gives moments, small or large, to many metals that have no magnetic order."], "caution": "Some of these results are doubtful; see the notes after them.", "values": {"magnetic_order": "antiferromagnetic", "kind_of_order_is_decided_in_this_method": false, "net_moment_μB_per_formula_unit": 0.0, "site_moments_μB": {"Mn": [3.75, -3.75], "Ni2": [0.5, -0.5]}, "list_of_orders": [{"order": "parallel spins", "energy_meV_per_magnetic_atom": 0}, {"order": "the ground state's order (spins opposed in none of the Mn–Mn pairs at 2.95 Å, none at 4.18 Å and all at 8.30 Å)", "energy_meV_per_magnetic_atom": 0.5}, {"order": "spins opposed in 1/4 of the Mn–Mn pairs at 2.95 Å, half at 4.18 Å and none at 8.30 Å", "energy_meV_per_magnetic_atom": 57}, {"order": "spins opposed in half of the Mn–Mn pairs at 2.95 Å, half at 4.18 Å and none at 8.30 Å", "energy_meV_per_magnetic_atom": 96}, {"order": "spins opposed in all of the Mn–Mn pairs at 2.95 Å, none at 4.18 Å and none at 8.30 Å", "energy_meV_per_magnetic_atom": 137}]}, "structure": {"cell": {"a": 2.935, "c": 8.4}, "sites": [["Mn", "1a", 0, 0, 0], ["Ni", "1d", 0.5, 0.5, 0.5], ["Ni", "2h", 0.5, 0.5, 0.1718], ["Ga", "2g", 0, 0, 0.3321]], "relaxed_in": "r²SCAN", "starting_structure": "a calculated one from the Alexandria database"}, "ground_state": {"method": "r²SCAN", "program": "dft", "energy_above_hull_meV_per_atom": 56}, "notes_on_the_results": {"notes": ["By their coarse meshes of k-points, the list's energies can be several meV off.", "Another structure of this formula, one from Alexandria in space group P-3m1, lies 33 meV per atom below the crystal.", "The magnetic order is undecided, since the lowest states are too close to rank with confidence. One of them has a net moment of 4.8 μB per formula unit, and the values are for another. Spins are parallel out to 8.30 Å, and opposed in all of the Mn–Mn pairs at 8.40 Å and in none at 8.81 Å. The spins form alternating (001) layers, 8.4 Å apart.", "This is the lowest state found from nine collinear starts. The list's distances and energies, per Mn, are from rougher runs with fewer k-points, on the structure relaxed from parallel spins. With the two compared states relaxed and with the full k-points, this state lies 0.6 meV per Mn below parallel spins. The list leaves out further states, from +127 up."]}}